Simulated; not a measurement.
{"material": "amorphous SiO₂/largely crystalline HfO₂ with an oxide layer of 50% Al and 50% Ta, at 10.9×10¹⁴ cations/cm²", "family": "thinner and thicker dipole layers between amorphous silica and largely crystalline hafnia", "design": {"dopant": "Ta", "codopant": "Al", "share": 50, "cations": 12}, "added_cations_1e14_per_cm2": {"Al": 5.44, "Ta": 5.44}, "method": "Learned potentials made this structure. NEP89 quenched the two films, and PET-MAD relaxed them, and then, with every mass set to 25 u, melted the middle of the stack at 5000 K, held it at 3200 K for 4.5 ps, cooled it to 1400 K in 9 ps and then to 100 K, and relaxed it. r²SCAN at 500 eV (PAW, Γ point, dipole correction) then relaxed it for up to 12 steps, towards 0.12 eV/Å. Atoms tagged 0 stayed where the potentials put them, and those tagged 2 moved as one body. The undoped stacks' and crystalline oxides' values were calculated beforehand in the DFT code, with the same PAW files. A threshold shift is the vacuum step of a blank, which is the same stack with a layer of HfO₂, less this stack's. The blank's layer has as many cations as this one. What HSE06 adds to the blank is taken from a blank with eight. No cell was tested for whether bonds still join the silica to the hafnia.", "check_against_measurements": "At this dose the method failed its check. With La, Al and Y, mean shifts from the blank were 0.37 V off, where predicting no shift gives 0.29, though the three came out in the measured order. From the stack with no layer, which wasn't the check's zero, they were 0.20 V off. The measured values were interpolated or scaled from other doses, and the other elements and quantities are unchecked at this one. Measured with Al alone, in other stacks: +40 mV for each 10¹⁴/cm² (Suarez-Segovia et al., IEEE Electron Device Letters), and +0.12 V for 0.56 nm of its oxide (Zheng et al., IEEE Transactions on Electron Devices, 2022). Measured with Ta alone, in other stacks: about +0.1 V from a cap of unknown dose (Sato et al., VLSI Symposium 2008).", "limits": "There is no silicon channel, gate metal or fixed charge, and the layer was put at the interface by hand. The potentials have no explicit long-range electrostatics. PET-MAD's energies favour large dipoles more than r²SCAN's do, so it probably exaggerates differences between layers. The slab's free faces can set its gap. The melt's height is fixed by an assumed volume for each oxide, which the added thickness mostly repeats.", "note": "This is one small glass. Its step scatters from glass to glass by 0.6 to 1.2 V, depending on the layer, so only the mean of many is a prediction. A state's shares are as the DFT code divides it among the atoms, and another division would give other shares.", "zero_of_the_shifts": "The blank only adds HfO₂ to HfO₂, which should shift nothing, yet its vacuum step lies 0.41 ± 0.05 V from that of the stack with no layer, for an unknown cause. So the zero of these shifts is unsure by about that much, and those from the blank were mostly more negative than the measured ones.", "threshold_shift_of_all_cells_V": {"mean": 0.024, "standard_error": 0.073, "cells": 128, "mean_from_the_stack_with_no_layer": 0.434}, "r2SCAN": {"vacuum_step_hafnia_less_silica_eV": -2.485, "slab_gap_eV": 2.947, "highest_filled_state_shares": {"O": 0.95, "Si": 0.02, "Hf": 0.0, "Ta": 0.0, "Al": 0.02}, "lowest_empty_state_shares": {"O": 0.39, "Si": 0.0, "Hf": 0.6, "Ta": 0.0, "Al": 0.0}, "threshold_shift_V": 0.757, "largest_force_left_eV_per_angstrom": 0.077, "dopants": {"Al": {"effective_coordination_number": 4.0, "oxygen_bond_angstrom": 1.767, "share_of_its_oxygens_on_Si": 0.23, "share_of_its_oxygens_on_Hf": 0.23}, "Ta": {"effective_coordination_number": 4.36, "oxygen_bond_angstrom": 1.897, "share_of_its_oxygens_on_Si": 0.08, "share_of_its_oxygens_on_Hf": 0.4}}, "Si_O_Si_bridges": 45, "oxygens_on_one_Si": 6, "O_O_bonds": 0}, "structure_from_the_learned_potentials": {"cell_angstrom": [10.5, 10.5, 30.0], "elements": "O O O Si O Si Si Si Si O O O Si O O Si O O Si O Si O O Si O Si O Si O Si O O O O O Si O O Si O Si O O O O O O Si O O O O O O O Si O Si Si Si Si O Si O O O O O Si O O O O Hf O Hf Hf O O O O O O O O O Hf Hf O O O Hf O Hf O O O O Hf O Hf O O O Hf O Hf Hf O O O O Hf Hf Hf O Hf Hf O Hf O O O Hf Hf Hf O O O Hf O Hf O O O O O O O O Hf O O O O O O Ta O O O Ta O O Al Al O O Al O Al O O Ta Al O O O O O O O Ta Al O O Ta O Ta O", "tags": "101001111001011111000011000010001111110101010010000100011110101101010100221221221222211121211122222122112111212212211112111122121221112121111222111111111111111111111111111111111111", "positions_angstrom": [[2.811, 5.298, 10.078], [8.64, 5.703, 7.363], [2.215, 9.816, 8.96], [5.654, 4.928, 6.554], [6.681, 10.021, 8.663], [5.982, 0.97, 8.98], [9.532, 3.954, 10.662], [2.476, 6.442, 11.206], [1.604, 4.828, 9.082], [6.353, 4.644, 8.0], [8.553, 8.902, 7.245], [1.227, 2.765, 12.086], [1.719, 0.686, 8.344], [6.272, 8.297, 11.606], [6.17, 5.334, 11.88], [9.345, 10.321, 11.189], [4.595, 0.805, 9.863], [0.385, 0.274, 11.434], [2.967, 1.622, 5.775], [2.766, 3.223, 5.464], [8.082, 9.222, 8.742], [2.188, 3.916, 7.833], [7.917, 7.867, 9.663], [0.664, 1.785, 10.92], [8.873, 7.211, 5.216], [7.969, 4.474, 8.21], [9.904, 9.843, 5.204], [2.728, 4.519, 6.418], [9.713, 2.36, 10.456], [0.227, 0.651, 5.745], [0.451, 7.987, 6.586], [4.494, 1.259, 5.282], [6.981, 3.03, 12.454], [9.116, 10.178, 9.567], [8.356, 4.539, 9.729], [2.851, 8.377, 9.148], [1.572, 1.716, 9.583], [8.253, 6.649, 12.243], [8.563, 2.838, 5.822], [3.548, 1.689, 12.301], [8.208, 5.837, 5.792], [6.919, 1.848, 9.989], [2.876, 1.287, 7.369], [5.905, 0.706, 12.135], [8.455, 3.114, 7.436], [5.592, 3.574, 5.688], [1.478, 6.031, 12.331], [9.53, 8.482, 6.032], [0.432, 0.506, 7.361], [6.58, 5.996, 5.745], [1.726, 0.815, 5.083], [1.994, 7.739, 10.369], [4.114, 5.325, 6.679], [0.811, 6.047, 8.372], [7.326, 1.817, 5.407], [7.84, 7.859, 11.311], [3.944, 9.596, 11.8], [4.441, 0.616, 11.498], [4.731, 8.316, 11.201], [1.43, 6.865, 7.12], [7.091, 1.681, 11.636], [1.761, 5.754, 5.969], [7.451, 4.604, 12.585], [0.477, 4.39, 10.117], [8.563, 4.352, 5.137], [3.982, 6.944, 11.836], [5.712, 1.647, 7.521], [4.413, 8.289, 9.609], [5.797, 2.002, 5.95], [8.961, 8.912, 11.825], [2.737, 7.598, 7.75], [9.898, 2.016, 5.441], [8.283, 2.951, 23.104], [9.757, 9.95, 24.488], [0.51, 9.988, 15.912], [9.759, 2.95, 24.488], [1.92, 8.2, 23.385], [6.87, 8.147, 21.133], [0.553, 4.698, 24.856], [3.033, 6.45, 23.1], [7.435, 5.129, 14.127], [5.754, 6.452, 22.907], [8.612, 1.201, 24.917], [3.361, 4.7, 24.915], [8.281, 6.453, 23.104], [1.191, 0.247, 18.924], [5.639, 2.948, 20.73], [3.095, 7.966, 18.805], [0.552, 8.2, 24.859], [9.295, 6.749, 19.777], [5.753, 9.95, 22.907], [5.38, 9.828, 20.739], [4.031, 1.263, 17.186], [0.524, 6.351, 20.786], [0.506, 2.949, 22.9], [5.801, 1.2, 24.864], [3.035, 2.95, 23.1], [8.612, 8.202, 24.917], [4.507, 2.949, 24.49], [6.872, 1.114, 21.304], [7.17, 1.201, 23.392], [3.36, 1.201, 24.914], [2.993, 10.07, 14.889], [5.038, 7.057, 14.347], [7.172, 4.701, 23.39], [6.796, 9.969, 19.265], [5.499, 6.388, 20.828], [0.533, 10.147, 20.814], [0.504, 9.949, 22.901], [6.955, 4.719, 21.272], [0.504, 6.45, 22.902], [8.613, 4.703, 24.916], [7.915, 8.161, 19.077], [7.168, 8.201, 23.394], [1.922, 4.698, 23.385], [4.463, 1.256, 20.662], [3.009, 4.595, 19.131], [3.191, 1.252, 19.036], [9.797, 4.644, 21.093], [4.504, 9.95, 24.491], [8.532, 4.714, 17.66], [4.611, 3.046, 18.813], [2.592, 2.204, 14.971], [8.367, 4.762, 19.721], [1.921, 1.2, 23.384], [9.757, 6.45, 24.488], [9.351, 9.569, 19.798], [5.802, 4.699, 24.861], [9.703, 1.277, 21.046], [4.505, 6.449, 24.491], [5.756, 2.949, 22.906], [8.202, 1.001, 19.767], [5.495, 10.103, 15.313], [9.0, 8.6, 17.465], [3.359, 8.2, 24.913], [4.303, 7.987, 20.732], [0.552, 1.201, 24.856], [9.716, 3.081, 19.147], [1.759, 4.671, 21.211], [1.76, 1.204, 21.299], [0.516, 2.936, 20.794], [3.032, 9.95, 23.101], [8.281, 9.951, 23.104], [5.8, 8.2, 24.866], [1.972, 7.346, 14.733], [1.854, 6.312, 19.258], [7.585, 8.07, 14.667], [5.941, 8.317, 15.4], [5.659, 4.734, 16.786], [3.782, 9.82, 19.281], [1.953, 2.871, 19.348], [10.36, 9.862, 17.613], [3.7, 8.206, 16.873], [6.397, 7.713, 17.215], [1.742, 3.514, 15.946], [8.418, 6.614, 14.034], [6.844, 6.239, 19.207], [7.242, 2.868, 19.46], [1.0, 6.042, 14.001], [1.358, 8.495, 17.76], [4.981, 5.856, 13.014], [1.563, 4.406, 14.443], [9.161, 0.943, 17.842], [2.675, 3.106, 13.275], [4.11, 0.837, 15.401], [5.069, 2.368, 15.178], [2.696, 4.241, 17.196], [3.879, 4.484, 13.128], [7.275, 2.407, 16.757], [9.058, 4.348, 12.126], [9.978, 6.403, 14.616], [4.363, 6.292, 18.739], [5.472, 2.889, 16.872], [5.809, 6.155, 17.73], [4.431, 4.647, 20.781], [0.099, 2.994, 16.336], [9.063, 2.967, 17.316], [8.413, 0.857, 11.986], [2.154, 8.756, 15.83], [1.346, 8.264, 21.115]]}, "structure_after_r2SCAN": {"cell_angstrom": [10.5, 10.5, 30.0], "elements": "O O O Si O Si Si Si Si O O O Si O O Si O O Si O Si O O Si O Si O Si O Si O O O O O Si O O Si O Si O O O O O O Si O O O O O O O Si O Si Si Si Si O Si O O O O O Si O O O O Hf O Hf Hf O O O O O O O O O Hf Hf O O O Hf O Hf O O O O Hf O Hf O O O Hf O Hf Hf O O O O Hf Hf Hf O Hf Hf O Hf O O O Hf Hf Hf O O O Hf O Hf O O O O O O O O Hf O O O O O O Ta O O O Ta O O Al Al O O Al O Al O O Ta Al O O O O O O O Ta Al O O Ta O Ta O", "tags": "101001111001011111000011000010001111110101010010000100011110101101010100221221221222211121211122222122112111212212211112111122121221112121111222111111111111111111111111111111111111", "positions_angstrom": [[2.803, 5.229, 10.041], [8.64, 5.703, 7.363], [2.208, 9.797, 8.981], [5.654, 4.928, 6.554], [6.681, 10.021, 8.663], [5.974, 0.955, 8.97], [9.511, 3.859, 10.625], [2.469, 6.335, 11.188], [1.572, 4.8, 9.063], [6.353, 4.644, 8.0], [8.553, 8.902, 7.245], [1.24, 2.662, 12.065], [1.719, 0.686, 8.344], [6.297, 8.063, 11.597], [6.244, 5.103, 12.002], [9.357, 10.258, 11.184], [4.589, 0.679, 9.821], [0.401, 0.203, 11.417], [2.967, 1.622, 5.775], [2.766, 3.223, 5.464], [8.082, 9.222, 8.742], [2.188, 3.916, 7.833], [7.941, 7.849, 9.645], [0.665, 1.711, 10.887], [8.873, 7.211, 5.216], [7.969, 4.474, 8.21], [9.904, 9.843, 5.204], [2.728, 4.519, 6.418], [9.734, 2.278, 10.374], [0.227, 0.651, 5.745], [0.451, 7.987, 6.586], [4.494, 1.259, 5.282], [6.916, 2.779, 12.654], [9.125, 10.158, 9.568], [8.337, 4.497, 9.737], [2.845, 8.347, 9.163], [1.608, 1.704, 9.585], [8.381, 6.543, 12.191], [8.563, 2.838, 5.822], [3.547, 1.446, 12.216], [8.208, 5.837, 5.792], [6.862, 1.825, 10.046], [2.876, 1.287, 7.369], [5.932, 0.466, 12.076], [8.455, 3.114, 7.436], [5.592, 3.574, 5.688], [1.514, 5.833, 12.315], [9.53, 8.482, 6.032], [0.432, 0.506, 7.361], [6.58, 5.996, 5.745], [1.726, 0.815, 5.083], [2.015, 7.676, 10.403], [4.114, 5.325, 6.679], [0.811, 6.047, 8.372], [7.326, 1.817, 5.407], [7.895, 7.747, 11.292], [3.98, 9.394, 11.785], [4.47, 0.397, 11.428], [4.769, 8.118, 11.174], [1.43, 6.865, 7.12], [7.066, 1.54, 11.671], [1.761, 5.754, 5.969], [7.473, 4.318, 12.714], [0.444, 4.361, 10.103], [8.563, 4.352, 5.137], [4.004, 6.753, 11.814], [5.712, 1.647, 7.521], [4.418, 8.174, 9.594], [5.797, 2.002, 5.95], [8.939, 8.869, 11.83], [2.737, 7.598, 7.75], [9.898, 2.016, 5.441], [8.408, 2.206, 23.04], [9.882, 9.205, 24.425], [0.592, 9.289, 15.878], [9.884, 2.205, 24.425], [2.045, 7.455, 23.322], [6.997, 7.404, 21.086], [0.678, 3.953, 24.792], [3.158, 5.705, 23.037], [7.665, 4.922, 14.194], [5.879, 5.707, 22.843], [8.737, 0.456, 24.853], [3.486, 3.955, 24.851], [8.406, 5.708, 23.041], [1.279, -0.439, 18.872], [5.764, 2.237, 20.663], [3.206, 7.276, 18.774], [0.677, 7.456, 24.795], [9.411, 6.008, 19.73], [5.878, 9.205, 22.844], [5.49, 9.125, 20.685], [4.018, 0.67, 17.116], [0.642, 5.621, 20.724], [0.631, 2.204, 22.837], [5.926, 0.455, 24.8], [3.16, 2.205, 23.036], [8.737, 7.457, 24.854], [4.632, 2.204, 24.427], [6.989, 0.369, 21.252], [7.295, 0.456, 23.329], [3.484, 0.456, 24.85], [3.031, 9.496, 14.859], [5.122, 6.682, 14.362], [7.297, 3.956, 23.327], [6.904, 9.236, 19.218], [5.625, 5.675, 20.764], [0.654, 9.415, 20.744], [0.629, 9.204, 22.838], [7.088, 3.988, 21.21], [0.629, 5.706, 22.838], [8.738, 3.958, 24.852], [8.018, 7.42, 19.01], [7.293, 7.457, 23.33], [2.047, 3.954, 23.322], [4.592, 0.559, 20.602], [3.122, 3.902, 19.091], [3.282, 0.554, 18.992], [9.925, 3.904, 21.042], [4.629, 9.205, 24.428], [8.609, 3.986, 17.613], [4.733, 2.366, 18.77], [2.607, 1.736, 14.868], [8.493, 4.041, 19.667], [2.046, 0.456, 23.321], [9.882, 5.706, 24.424], [9.463, 8.836, 19.746], [5.926, 3.955, 24.797], [9.825, 0.541, 20.989], [4.63, 5.704, 24.427], [5.881, 2.204, 22.843], [8.316, 0.248, 19.723], [5.517, 9.625, 15.379], [9.124, 7.838, 17.424], [3.484, 7.455, 24.849], [4.429, 7.275, 20.687], [0.677, 0.456, 24.792], [9.832, 2.36, 19.084], [1.883, 3.946, 21.151], [1.888, 0.462, 21.236], [0.62, 2.203, 20.725], [3.157, 9.206, 23.038], [8.406, 9.206, 23.041], [5.925, 7.455, 24.802], [2.283, 6.685, 14.762], [1.966, 5.605, 19.207], [7.666, 7.792, 14.697], [6.029, 7.867, 15.462], [5.745, 4.082, 16.73], [3.872, 9.132, 19.269], [2.076, 2.169, 19.316], [10.445, 9.137, 17.57], [3.84, 7.657, 16.886], [6.519, 7.084, 17.23], [1.749, 2.963, 15.9], [8.574, 6.429, 13.96], [6.959, 5.501, 19.137], [7.37, 2.118, 19.406], [1.076, 5.646, 13.981], [1.469, 7.807, 17.733], [4.929, 5.609, 12.964], [1.535, 3.987, 14.476], [9.231, 0.213, 17.791], [2.707, 2.801, 13.248], [4.089, 0.311, 15.322], [5.087, 1.806, 15.104], [2.753, 3.582, 17.17], [3.864, 4.222, 13.122], [7.315, 1.711, 16.693], [9.02, 4.099, 12.12], [10.142, 6.296, 14.569], [4.478, 5.606, 18.683], [5.526, 2.249, 16.808], [5.922, 5.5, 17.658], [4.56, 3.938, 20.745], [0.137, 2.338, 16.264], [9.118, 2.238, 17.262], [8.452, 0.819, 11.98], [2.278, 8.134, 15.812], [1.474, 7.531, 21.055]]}, "run_times": ["melt and quench of 2 cells with the learned potential PET-MAD, 64 runs (180 atoms): 3,320 to 6,117 s each on 4 vCPUs (AMD EPYC, Intel Xeon).", "r²SCAN relaxation, 128 runs (180 atoms): 128 to 906 s each on 16 vCPUs (AMD EPYC, Intel Xeon).", "HSE06 single point, 4 runs (180 atoms): 454 to 671 s each on 16 vCPUs (AMD EPYC)."]}